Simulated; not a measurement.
{"film": "CoSi", "face": "CoSi(100)", "precursor": "Co(CO)3(NO)", "co_reactants": ["SiCl4", "H2"], "about": "A calculated cycle of thermal atomic layer deposition (ALD), in growth on one face of the film itself, so it says nothing of nucleation on another material. Its values are calculated, and use a measurement only where they say so. The precursor and the process may never have been tried, and volatility wasn't calculated. * marks an adsorbed species, (g) a gas and (s) a solid. Formulas show which atoms are joined, and no multiple bonds.", "caveat": "In rev-vdW-DF2's tests of this slab with Cl, CO and an adatom, a finer k-mesh than the energies' moved an energy of adsorption by up to 0.008 eV (0.5%), a wider cell (where the site was the same) by 0.005 eV (0.3%), and more held layers by 0.01 eV (0.7%), where the percentages are of those energies' mean size. The clean slab has no moment in rev-vdW-DF2, but r²SCAN+rVV10 has a magnetic state that is 20 meV an atom lower, which isn't used.", "series": ["Thermal ALD on CoSi(100) with SiCl4 and then H2, in which the metal's precursor changes", "Thermal ALD on CoSi(100) from Co(CO)3(NO), in which the co-reactant changes", "Thermal ALD from Co(CO)3(NO) and SiCl4 and then H2, in which the film or its face changes"], "conditions": "Co(CO)3(NO) at 10 Pa for 2 s, then SiCl4 at 100 Pa for 10 s, then H2 at 100 Pa for 10 s, each followed by 5 s in vacuum.", "method": {"slab": "The slab was cut from the crystal at rev-vdW-DF2's lattice (a = 4.419 Å), and is 7.5 Å thick, with its lowest 50% of atoms held and Co and Si outermost. In rev-vdW-DF2 it had the lowest surface energy, by only 1 to 3%, of 29 endings of 6 low-index faces that aren't polar, each in its smallest cell, at chemical potentials midway between those of the film's equilibria with its two neighbouring solids.", "dft": "Plane-wave PAW DFT in our DFT code. Each adsorbed fragment and each step was calculated alone on a slab about 11 to 14 Å wide. Learned potentials proposed poses and paths, and rev-vdW-DF2 gave the structures and the adsorbates' harmonic vibrations. r²SCAN+rVV10, optB88-vdW and RPBE are single points on those. optB88-vdW is close kin to rev-vdW-DF2, so their agreement shows little. RPBE has no dispersion, and can leave a molecule unbound on those structures, which acts as a false barrier to its landing, so its kinetics means little for bulky precursors. r²SCAN+rVV10 would make this slab a magnet, so for states with a moment it ran without spin, and rev-vdW-DF2's change with spin was added. ", "network": "The steps were listed by rule: the loss of each ligand, the scissions of small fragments, chosen transfers of H and of ligands, and the ways to volatile products. A step outside that list may be faster. A metal complex or silane that any of our cycles doses is taken only in the pose in which it lands, even where a step makes it on the face. Some have a form that is lower by 0.2 to about 2 eV, so such a step can be far too slow. No step here joins C* to C2*, which can matter. ", "rates": "Harmonic transition-state theory, on the adsorbates' own modes less a saddle's lowest, with those under 50 cm⁻¹ raised to that, and ideal gases with their full entropy. There's no tunnelling, and equivalent paths count once. Diffusion and a molecule's landing in its adsorbed state are assumed to have no barrier. An atom joins or leaves a solid, with no barrier, as a bare adatom. On a flat face a lone one usually lies well above the solid, so the last ligand may leave more easily at a real step or island. A metal atom can also do so with one of the face's O, as at a kink, and in a further run with one halogen. Either can give etching, which may or may not be real. Where DFT's layers of a compound film's own elements, or of Al or Zn, gather into islands, atoms also pass straight between those and the solids, which can speed etching as well as growth, though a step's values are a lone adatom's. Other atoms first have to leave theirs.", "simulation": "Our own mean-field rate equations, with 15 sites a nm² and nothing fitted to measurements, ran from the clean face for up to 100 cycles. Residues can go on building up for thousands, so even a growth that isn't marked as still changing may later fall, or stop. By-products never return, one with a metal, Si or B but no C or H leaves no faster than its vapour pressure in that functional allows (where it isn't also a reactant, and the calculated solids and 100 Pa of O2 can make it up; RPBE's is often many powers of ten above the others', and can give false etching), and the face keeps its structure. In a cycle, residues stay on top and block the face, and a solid that their chemical potentials favour is only noted. The precursor was also run by itself, on the steps that all its cycles on this face share, and once more with its metal's carbides, nitrides, oxides and phosphides free to grow and one atomic layer of the film within reach. Any carbon of its own can also become graphite, with no barrier, in a third such run, and in no other. In those three its own O, and its N except on a nitride, are crowded as its other fragments are. No other solid has a surface of its own, so the model can miss the growth of an oxide that ends a real window. The cycles ended sooner only where they repeated exactly, or were very slow to integrate. Any others are marked as still changing if their deposit varied by over 5% plus 0.005 atoms a nm² in the last 30, unless they swing. A swing's mean can depend on the time steps. The metal and each calculated compound of the film's two elements can grow, with no barrier to nucleation or to mixing, though a bare metal atom reaches a compound only through its pure solid, and one atomic layer of the earlier film can react in each cycle, or in the whole of a reactant's run by itself. Many windows rest on that depth. Si or B that nothing takes up stays adsorbed, so its dose limits itself by assumption. Bare foreign adatoms that are under 1e-20 a site name no solid, unless the face also holds islands of them, or bare carbon chains.", "crowding": "A fragment's binding weakens as in DFT's layers of it, or of one with the same two or more atoms other than H, and steeply beyond the densest, which a small cell can make too sharp for a large ligand. Any other, and NH3, is raised by the layer's spreading pressure times its van der Waals footprint, and if it's volatile by at most its binding. Any attraction in DFT's layers is left out, unless single atoms gather into islands. A gas with a calculated vapour pressure counts as volatile above 1e-4 Pa, a sharp switch that can itself start or stop the growth. Only this cycle's own layers lend their curves, so another cycle on this face may crowd the same fragment differently. A molecule that may lie on top of the layer takes almost no room, so one that evaporates slowly can pile up past a layer. A metal complex's saddle is raised as its reactants are, and any other by the mean of its two sides. There are no hydrogen bonds between unlike species, so NH3 and H2O are hindered too much. In 5678 of our rev-vdW-DF2 calculations of a fragment or a saddle in a layer of another, made after this rule was chosen, the mean rise was 0.52 eV, and 0.80 eV by this rule, whose mean error was 0.50 eV (77% of the rises' mean size). 40% of those layers were of O, CO, Cl or F, and 75% on pure metals. A full layer can jam, since a step's products need their whole size in it, which can give a false lack of growth. Growth can be very sensitive to those sizes: making one residue 7% smaller cut one cycle's a hundredfold, and giving fragments that differ only in H their own sizes, in place of one, moved some onsets by over 200 K, in several functionals alike. The model also assumes that H crowds only H, that bare metal atoms crowd only each other, that a co-reactant's own O, N, halogen, Si, B, Al or Zn species crowd only each other (but for O beside a halide or oxide precursor), and that all the rest crowd each other. In DFT's layers those groups do crowd each other. The assumption stands in for a real layer's defects and for reactions on top of it, so the groups' amounts can add up to more than a real face holds. One further run has a single group."}, "checks_against_measurements": ["This model missed our pass mark against published processes (70% of each outcome right, and temperatures within 50 K, better than guessing their median and 75% in order). So did an earlier version, whose cases guided its changes. It ran at its own doses, on flat faces, and is fitted to no case, but wasn't built blind to any. Growth counted, self-limited or not, at any temperature that the paper tried, unless one foreign solid stayed favoured. The figures are rev-vdW-DF2's. Its new cases are too few for a pass. Of 6 processes that grew the metal, it grew it in 3, but all of those are just old cases with one more dose. In 6 that grew an oxide or a nitride, it grew no metal, but nothing else either. For 7 precursors, its temperatures of decomposition were a mean 219 K from the published ones (42% of the absolute temperature; +162 K with its sign), or 120 K (23%; +40 K) if their carbon can become graphite, against 85 K for guessing their median. Many of the published ones are only upper bounds, and one is disputed. On the old cases, which are no test of the changes, it grew the metal in 19 of the 24 that did (RPBE in 4, and rev-vdW-DF2 in 2 if every adsorbate crowds every other), and wrongly in 3 of the 11 that didn't. It was off by 78 K (16%; +58 K) in 18 lowest reported temperatures of growth, against 47 K for guessing, and by 267 K (50%; +255 K) in 8 of decomposition, or 126 K (24%; +37 K) with graphite, against 86 K. Temperatures outside 50 to 650 °C count as those ends, and without graphite 9 of the 15 precursors didn't decompose below 650 °C. Most of the processes that grew the metal burn the ligands of Ru, Rh or Ir, and none confirms the model's growth from a chloride, or of a silicide or an aluminide.", "Against the tabulated enthalpies of 26 whole reactions of 12 precursors (halides, carbonyls and RuO₄), for each molecule of precursor, the mean absolute error was 1.57 eV (47% of the mean size) in rev-vdW-DF2, 1.59 (47%) in r²SCAN+rVV10, 1.94 (57%) in optB88-vdW and 1.76 (52%) in RPBE. Every one was too far uphill in every method, so the methods' spread doesn't show this error. VASP repeated three of them in all but RPBE, and was a further 0.05 to 0.36 eV uphill (2% to 13% of the error). In rev-vdW-DF2, 93 differences between them of over 0.3 eV (5.1 on average) were 15% off, and 95% had the right sign. So rev-vdW-DF2 missed our pass mark (0.5 eV and 15%). For 3 that burn two precursors' ligands, the mean absolute error was 5.53 eV (8.9% of the mean size) in rev-vdW-DF2, 4.46 (7.1%) in r²SCAN+rVV10, 5.67 (9.1%) in optB88-vdW and 4.88 (7.8%) in RPBE. So rev-vdW-DF2 missed our pass mark (the same).", "Against 15 barriers of small molecules on Ru, Rh, Ir and NiAl, derived from measurements (three are those of functionals that match molecular beams, one of them RPBE), the mean absolute error was 0.41 eV (46% of the mean size) in rev-vdW-DF2, 0.50 (55%) in r²SCAN+rVV10, 0.35 (39%) in optB88-vdW and 0.16 (18%) in RPBE. On average rev-vdW-DF2 put the 7 from the gas 0.56 eV (77%) too low, the 5 splittings on the surface 0.29 eV (31%) too low and the 3 recombinations 0.28 eV (22%) too high. In rev-vdW-DF2, 29 differences between them of over 0.2 eV (0.87 on average) were 58% off, and 86% had the right sign. So rev-vdW-DF2 missed our pass mark (0.2 eV and 25%, with differences under 50% off and 85% right in sign). RPBE met it. Trends between faces are barely tested. No measured case had a halogen, a precursor or a large ligand, or was on Mo or a silicide.", "Against 9 binding energies of H, O and small molecules on Ru, Rh and Ir, derived from measurements, the mean absolute error was 0.33 eV (29% of the mean size) in rev-vdW-DF2, 0.49 (43%) in r²SCAN+rVV10, 0.33 (29%) in optB88-vdW and 0.29 (25%) in RPBE. In rev-vdW-DF2, all of them were too strong. RPBE's error is mostly that of NH₃ and two alkanes, which it binds too weakly or not at all. In rev-vdW-DF2, 7 differences between them of over 0.2 eV (0.61 on average) were 25% off, and 100% had the right sign. So rev-vdW-DF2 missed our pass mark (0.2 eV and 25%, with differences under 50% off and 85% right in sign). Trends between faces are barely tested. No measured case had a halogen, a precursor or a large ligand, or was on Mo or a compound."], "this_network": {"fragments": 68, "steps": {"with a saddle": 92, "with no saddle on their lowest proposed path": 5, "with an estimated top": 3, "dropped, since a fragment of theirs falls apart by itself": 1}, "layers": 22}, "how_steps_are_given": "All are for the bare face, and count from reactants that lie apart, so crowding changes them. A rate is the constant times each reactant's coverage, and a landing's is for one site at its dose's pressure. The bonds and the prefactor are rev-vdW-DF2's, and the prefactor goes with the electronic barrier at 300 °C. The lists of fastest steps rank only scissions, chosen transfers and desorption, and not additions or most other reverse steps, which may be faster.", "cycle": {"simulation": "rev-vdW-DF2's at 200 °C", "outcome": "growth, off the film's composition; the deposit rises steeply with a longer dose of Co(CO)3(NO), to several layers", "its last cycle's balance for each Co atom, to two figures, without traces but with side reactions, which an endless supply of gas can make huge": "Co(CO)3(NO)(g) + 0.65 H2(g) → 0.037 Co2Si(s) + 0.93 Co(s) + 3 CO(g) + 0.76 NO(g) + 0.15 HCl(g) + 0.24 NH3(g) + 0.21 H2O(g)", "route": "One closed route along that cycle's net flows, for one unit of Co. Others run beside it, so its net reaction needn't be the balance. On balance this route takes up no SiCl4 and H2.", "net": {"reaction": "Co(CO)3(NO)(g) → Co(s) + 3 CO(g) + NO(g)", "electronic energy, and free energy at 200, 300 and 400 °C with each gas at 1 bar, in eV": {"rev-vdW-DF2": [3.87, 1.66, 1.24, 0.83], "r²SCAN+rVV10": [3.62, 1.41, 1.0, 0.59], "optB88-vdW": [3.76, 1.55, 1.14, 0.73], "RPBE": [3.52, 1.32, 0.9, 0.49]}, "agreement": "The functionals agree on the sign at 300 °C, where they differ by up to 0.34 eV, or 32% of its mean size.", "by_other_methods": {"about": "Enthalpy at 298 K, partly from measurement. The gases and the solid's free atoms are in each method, in Gaussians, with rev-vdW-DF2's vibrations. It has no spin–orbit coupling, whose lowering of a heavy atom would put deposition further downhill. No rate or simulation uses it. Against the tabulated enthalpies of 12 reductions of gaseous halides and oxides by H₂, the mean absolute error was 0.46 eV (20% of the mean size) in ωB97M-V, 0.55 (23%) in ωB97M(2) and 0.35 (15%) in CCSD(T). So ωB97M-V missed our pass mark (0.5 eV and 15%). On the 26 reactions by which the slabs' methods were checked, the mean absolute error was 0.72 eV (21% of the mean size) in ωB97M-V, 0.85 (25%) in ωB97M(2) and 0.32 (9.4%) in CCSD(T). On the 3 that burn ligands, the mean absolute error was 1.68 eV (2.7% of the mean size) in ωB97M-V, 1.68 (2.7%) in ωB97M(2) and 0.32 (2.1%) in CCSD(T) (on the 1 that gave a value). No scored case had Rh or Ir. The double hybrid ωB97M(2) can break down on Ni and Co complexes: it gives 4.0 eV for Ni(CO)4 → Ni + 4 CO, over twice CCSD(T)'s 1.9. No scored case had Co.", "enthalpy_at_25_°C_eV": {"ωB97M-V": 0.49, "ωB97M(2)": 4.28}}}, "doses": [{"dose": "Co(CO)3(NO)", "sum": "Co(CO)3(NO)(g) → Co(s) + 3 CO(g) + NO(g)", "steps": [{"step": "Co(CO)3(NO)(g) → Co(CO)3(NO)*", "rev-vdW-DF2": [-1.92, 0.0, 3.8, 3.7, 3.7], "r²SCAN+rVV10": [-2.33, 0.0, 3.8, 3.7, 3.7], "optB88-vdW": [-1.93, 0.0, 3.8, 3.7, 3.7], "RPBE": [-0.34, 0.0, 0.9, 0.4, 0.2]}, {"step": "Co(CO)3(NO)* → Co(CO)2(NO)* + CO*", "note": "Its top isn't a converged saddle, but is held where a learned potential's was.", "rev-vdW-DF2": [-2.05, 0.0, 13.0, 13.1, 13.1], "r²SCAN+rVV10": [-2.02, 0.0, 13.0, 13.1, 13.1], "optB88-vdW": [-1.99, 0.0, 13.0, 13.1, 13.1], "RPBE": [-2.31, 0.0, 13.0, 13.1, 13.1], "log10_prefactor": 13.1}, {"step": "Co(CO)2(NO)* → Co(CO)(NO)* + CO*", "rev-vdW-DF2": [-0.51, 0.1, 11.8, 12.0, 12.1], "r²SCAN+rVV10": [-0.61, 0.08, 12.0, 12.1, 12.3], "optB88-vdW": [-0.52, 0.1, 11.8, 12.0, 12.1], "RPBE": [-0.57, 0.07, 12.1, 12.2, 12.3], "bonds_at_the_saddle": "Co–C 2.35 Å", "log10_prefactor": 12.9}, {"step": "Co(CO)(NO)* → Co(NO)* + CO*", "rev-vdW-DF2": [0.1, 0.39, 9.2, 10.0, 10.5], "r²SCAN+rVV10": [0.08, 0.45, 8.6, 9.4, 10.0], "optB88-vdW": [0.12, 0.4, 9.2, 9.9, 10.4], "RPBE": [0.1, 0.3, 10.3, 10.8, 11.2], "bonds_at_the_saddle": "Co–C 3.05 Å", "log10_prefactor": 13.4}, {"step": "Co(NO)* → Co* + NO*", "rev-vdW-DF2": [0.57, 0.75, 4.9, 6.3, 7.2], "r²SCAN+rVV10": [0.69, 0.84, 3.9, 5.5, 6.6], "optB88-vdW": [0.56, 0.72, 5.2, 6.5, 7.4], "RPBE": [0.36, 0.66, 5.8, 7.0, 7.9], "bonds_at_the_saddle": "Co–O 2.57 Å", "log10_prefactor": 12.8}, {"step": "CO* → CO(g)", "times": "3", "rev-vdW-DF2": [2.08, 2.08, -5.6, -1.9, 0.6], "r²SCAN+rVV10": [2.26, 2.26, -7.5, -3.5, -0.7], "optB88-vdW": [2.04, 2.04, -5.2, -1.6, 0.9], "RPBE": [1.72, 1.72, -1.7, 1.3, 3.4], "log10_prefactor": 16.4}, {"step": "NO* → NO(g)", "rev-vdW-DF2": [2.54, 2.54, -10.1, -5.6, -2.5], "r²SCAN+rVV10": [2.53, 2.53, -10.1, -5.6, -2.4], "optB88-vdW": [2.47, 2.47, -9.5, -5.1, -2.0], "RPBE": [2.09, 2.09, -5.4, -1.7, 0.9], "log10_prefactor": 16.7}, {"step": "Co* → Co(s)", "note": "r²SCAN+rVV10's energy is left out, since the adatom's borrowed change with spin wouldn't cancel against the solid's own. That functional's simulation still uses it.", "reaction_energy_eV": {"rev-vdW-DF2": -1.12, "optB88-vdW": -1.08, "RPBE": -0.96}}]}]}, "competing_reactions": {"fastest_steps_of_each_reactant_and_ligand": {"Co(CO)3(NO)*": [{"step": "Co(CO)3(NO)* → Co(CO)3* + NO*", "note": "Its top isn't a converged saddle, but is held where a learned potential's was.", "rev-vdW-DF2": [-1.47, 0.0, 13.0, 13.1, 13.1], "r²SCAN+rVV10": [-1.44, 0.0, 13.0, 13.1, 13.1], "optB88-vdW": [-1.39, 0.0, 13.0, 13.1, 13.1], "RPBE": [-1.76, 0.0, 13.0, 13.1, 13.1], "log10_prefactor": 13.1}, {"step": "Co(CO)3(NO)* → Co(CO)2(NO)* + CO*", "values": "as above"}, {"step": "Co(CO)3(NO)* → Co(CO)3(NO)(g)", "rev-vdW-DF2": [1.92, 1.92, -1.0, 2.5, 4.9], "r²SCAN+rVV10": [2.33, 2.33, -5.4, -1.1, 1.8], "optB88-vdW": [1.93, 1.93, -1.1, 2.3, 4.8], "RPBE": [0.34, 0.34, 13.0, 13.1, 13.1], "log10_prefactor": 19.3}], "SiCl4*": [{"step": "SiCl4* → SiCl4(g)", "rev-vdW-DF2": [0.63, 0.63, 9.9, 10.9, 11.5], "r²SCAN+rVV10": [0.74, 0.74, 8.7, 9.9, 10.7], "optB88-vdW": [0.71, 0.71, 9.0, 10.2, 10.9], "RPBE": [-0.26, 0.0, 13.0, 13.1, 13.1], "log10_prefactor": 16.4}, {"step": "SiCl4* → SiCl3* + Cl*", "rev-vdW-DF2": [-1.24, 0.52, 7.2, 8.1, 8.8], "r²SCAN+rVV10": [-1.22, 0.64, 5.9, 7.1, 7.9], "optB88-vdW": [-1.18, 0.57, 6.7, 7.7, 8.5], "RPBE": [-0.98, 0.82, 4.1, 5.6, 6.6], "bonds_at_the_saddle": "Si–Cl 2.10 Å", "log10_prefactor": 12.7}], "H2*": [{"step": "H2* → 2 H*", "rev-vdW-DF2": [0.21, 0.43, 9.6, 10.2, 10.7], "r²SCAN+rVV10": [0.26, 0.42, 9.6, 10.3, 10.7], "optB88-vdW": [0.2, 0.46, 9.2, 9.9, 10.4], "RPBE": [0.21, 0.47, 9.1, 9.8, 10.4], "bonds_at_the_saddle": "H–H 1.97 Å", "log10_prefactor": 14.0}, {"step": "H2* → H2(g)", "rev-vdW-DF2": [0.66, 0.66, 8.5, 9.6, 10.3], "r²SCAN+rVV10": [0.83, 0.83, 6.6, 8.0, 9.0], "optB88-vdW": [0.59, 0.59, 9.2, 10.2, 10.8], "RPBE": [0.44, 0.44, 10.8, 11.5, 11.9], "log10_prefactor": 15.3}], "CO*": [{"step": "CO* → CO(g)", "values": "as above"}, {"step": "CO* → C* + O*", "rev-vdW-DF2": [1.45, 2.74, -16.5, -11.6, -8.1], "r²SCAN+rVV10": [1.52, 2.84, -17.6, -12.5, -8.9], "optB88-vdW": [1.36, 2.79, -17.1, -12.0, -8.5], "RPBE": [2.04, 3.03, -19.7, -14.2, -10.3], "bonds_at_the_saddle": "C–O 1.86 Å", "log10_prefactor": 12.5}], "NO*": [{"step": "NO* → N* + O*", "rev-vdW-DF2": [-1.33, 0.94, 2.4, 4.0, 5.2], "r²SCAN+rVV10": [-1.61, 0.88, 3.0, 4.5, 5.6], "optB88-vdW": [-1.51, 0.87, 3.1, 4.6, 5.7], "RPBE": [-0.88, 1.24, -0.8, 1.4, 2.9], "bonds_at_the_saddle": "N–O 1.62 Å", "log10_prefactor": 12.3}, {"step": "NO* → NO(g)", "values": "as above"}]}, "the_precursor_alone": {"about": "One dose and purge of the precursor on the clean face at 400 °C, in rev-vdW-DF2's simulation.", "gases_given_off_less_taken_up_per_nm2": {"CO(g)": 100, "Co(CO)3(NO)(g)": -34, "NO(g)": 20, "N2(g)": 6.7, "CO2(g)": 1.1}, "left_on_each_nm2": {"O*": 12, "Co*": 0.12}, "one_of_its_routes": "Co(CO)3(NO)(g) → Co(s) + 3 CO(g) + NO(g)", "steps": [{"step": "Co(CO)3(NO)(g) → Co(CO)3(NO)*", "values": "as above"}, {"step": "Co(CO)3(NO)* → Co(CO)2(NO)* + CO*", "values": "as above"}, {"step": "Co(CO)2(NO)* → Co(CO)(NO)* + CO*", "values": "as above"}, {"step": "Co(CO)(NO)* → Co(NO)* + CO*", "values": "as above"}, {"step": "Co(NO)* → Co* + NO*", "values": "as above"}, {"step": "CO* → CO(g)", "times": "3", "values": "as above"}, {"step": "NO* → NO(g)", "values": "as above"}, {"step": "Co* → Co(s)", "values": "as above"}]}, "by_thermodynamics": {"about": "Each reactant's most favourable overall reaction by itself or with the film, whatever its rate, among the calculated solids and this network's gases, by rev-vdW-DF2's free energy at 300 °C.", "Co(CO)3(NO)": {"reaction": "13/2 CoSi(s) + Co(CO)3(NO)(g) → 15/4 Co2Si(s) + 1/4 Si3N4(s) + 2 SiO2(s) + 3 C(s)", "electronic energy, and free energy at 200, 300 and 400 °C with each gas at 1 bar, in eV": {"rev-vdW-DF2": [-11.88, -10.16, -9.83, -9.49], "r²SCAN+rVV10": [-13.62, -11.89, -11.56, -11.22], "optB88-vdW": [-12.88, -11.16, -10.83, -10.49], "RPBE": [-9.12, -7.4, -7.07, -6.73]}, "agreement": "The functionals agree on the sign at 300 °C, where they differ by up to 4.49 eV, or 46% of its mean size."}, "SiCl4": "none", "H2": "none"}, "decomposition_in_the_gas": {"method": "Single points in Gaussian bases in our DFT code, on PBE0-D3(BJ) structures, for the single steps that a search with the learned potential OrbMol-v2 found likeliest. Saddles have transition-state theory's rates, and bonds that break without one a ceiling, from rejoining at every collision. The rates are for 10 Pa of the vapour in 100 Pa of N2, and are forward ones alone, so less is lost where the products rejoin. Surfaces, chains and routes of several steps aren't counted, and can be far faster. Against 5 measured rates of silanes' and aluminium alkyls' eliminations at high pressure, the rates were off by a mean factor of 18.1 in ωB97M-V, 19.8 in PBE0-D3(BJ) and 86.0 in r²SCAN-D4. As free-energy barriers, in ωB97M-V, 8 differences between them of over 0.2 eV (0.68 on average) were 29% off, and 100% had the right sign. So ωB97M-V missed our pass mark (tenfold, with differences under 50% off and 85% right in sign). No transition metal's rate was checked, nor the slowing at low pressure. These rates aren't in the simulation.", "Co(CO)3(NO)": {"fastest_at_400_°C": "Co(CO)3(NO) → Co(CO)2(NO) + CO", "doubts": ["Some of these results are doubtful; see the notes after them."], "log10 of a ceiling on the calculated channels' forward rate per second at 200, 300 and 400 °C": {"ωB97M-V": [3.1, 4.5, 5.4], "PBE0-D3(BJ)": [1.3, 3.2, 4.4], "r²SCAN-D4": [-2.5, 0.6, 2.5], "ωB97M(2)": [-10.8, -5.6, -2.1]}, "notes_on_the_results": {"doubts": ["The energy of Co(CO)3(NO) → Co(CO)2(NO) + CO by ωB97M(2) lies 78 kJ/mol outside the other functionals' 125 to 198 (all electronic). Either side may be wrong.", "CCSD(T)'s energy of Co(CO)3(NO) → Co(CO)2(NO) + CO isn't given, as its restricted orbitals can't hold opposed spins."]}}, "SiCl4": {"fastest_at_400_°C": "SiCl4 → SiCl3 + Cl", "log10 of a ceiling on the calculated channels' forward rate per second at 200, 300 and 400 °C": {"ωB97M-V": [-33.7, -25.2, -19.3], "PBE0-D3(BJ)": [-31.8, -23.6, -18.0], "r²SCAN-D4": [-31.6, -23.5, -17.9], "ωB97M(2)": [-33.3, -24.9, -19.1], "CCSD(T)": [-32.7, -24.4, -18.6]}}, "H2": {"fastest_at_400_°C": "H2 → 2 H", "log10 of a ceiling on the calculated channels' forward rate per second at 200, 300 and 400 °C": {"ωB97M-V": [-39.8, -31.6, -25.8], "PBE0-D3(BJ)": [-38.0, -30.1, -24.5], "r²SCAN-D4": [-39.4, -31.3, -25.6], "ωB97M(2)": [-39.8, -31.6, -25.8], "CCSD(T)": [-40.2, -31.9, -26.1]}}}}, "simulated_growth": {"about": "Simulated every 25 °C. Growth is the metal's atoms a nm² in the last cycle, and counts from 0.15. That deposit may then still be changing, by tenfold or more. What one reactant deposits otherwise is named at about that share, and etching is a net loss of the metal. Such rates assume an endless supply of gas. Self-limited growth needn't be saturated, since the cycle may clear the residues that stop a reactant by itself. A window is where growth is self-limited, the metal's share of the deposit is within 9 at.% of the film's, the precursor doesn't go on depositing with its residues, and no foreign solid is named. One is named only if it's favoured at the end of every dose (in unlimited growth, of the precursor's), among the elements and the incomplete set of compounds, nearly all binary, that were calculated. The face also has to hold over one atom a nm² of each of its foreign elements, even if only in whole ligands, so a solid may be favoured within a window too. Of several, the one that gains most for each of its atoms is named, though another may be more stable. Where the cycles swing, and no solid passes that test in all of them, one that passes it in over half of them is named. Here the precursor by itself gets up to 2,900 s, which end in up to 600 doses of 2 s. Wherever growth passed those tests as self-limited, up to five cycles were also run with the precursor's dose 100 times as long, and likewise with that of any co-reactant with Al or Zn. The precursor's part of a deposit is its metal, and that co-reactant's is all the rest. Unless that part was then under 4.5 atoms a nm², or under 7.5 times the usual growth, whole runs followed with the dose 10 and 100 times as long, and one that swings gives its mean. A rise from one length to the next is steep if each usual dose's length adds over 0.15 atoms a nm², and over a quarter of the usual growth. Growth doesn't count as self-limited where that part passes 45 atoms a nm² (80 for the precursor on a metal, with a co-reactant of Si or B, or with one of Al or Zn where the precursor alone deposits under 0.15) with or after a steep rise, even if it then levels off. Where the hundredfold dose gave under 45, but over 13.5 and over 22.5 times the usual growth, a dose 1,000 times as long was run too, which counts only if its own rise is steep. All those runs start from the clean face, which a longer dose can poison sooner, so a rise can be missed. The amounts are given up to 400 °C, and not for the further runs. All four functionals put every checked deposition from a halide, a carbonyl or RuO4 too far uphill, by about half of its enthalpy's mean size, so a lack of growth, or etching, may be false even where they agree.", "doubt": "Any metal from the precursor by itself grows at this compound face's rates, though it would soon cover the face, so such growth may be false. The precursor's carbon has no sink in the model's main runs, so any that stays shuts the face, and limits the growth by assumption. A lack of deposition by the precursor alone, or a window's upper end, is therefore no sign that it's stable. Only bare C atoms and chains become graphite, so any other fragments can jam the face, and delay that by over 100 K. Growth counts as self-limited at 350 to 425 °C in optB88-vdW, but may not be saturated, since at up to 100 K less the deposit rises steeply with a longer dose. At 150 °C in r²SCAN+rVV10 the cycles don't settle, but swing, and their mean is given. Such swings need the model's uniform layer, and may not be real. Near or below the simulated amounts of O*, DFT's layers rebuild the face or react, so their saturation is unsure, and a real face may go on reacting.", "rev-vdW-DF2": {"outcomes": {"50 °C": "no growth of CoSi, with solid SiO2 favoured", "75 to 100 °C": "no growth of CoSi, with solid Si3N4 favoured", "125 to 150 °C": "self-limited growth, off the film's composition, with solid SiO2 favoured", "175 °C": "growth, off the film's composition, with solid SiO2 favoured; the deposit rises steeply with a longer dose of Co(CO)3(NO), to several layers", "200 to 275 °C": "growth, off the film's composition; the deposit rises steeply with a longer dose of Co(CO)3(NO), to several layers", "300 to 600 °C": "unlimited growth, off the film's composition, with solid SiO2 favoured", "625 to 650 °C": "unlimited growth, off the film's composition, with solid SiO2 favoured; the precursor by itself deposits more if its residues can form CoN (which is unstable to its elements at 300 °C, and so stands for an impure film)"}, "°C": [100, 150, 250, 300, 350, 400], "Co in a cycle": [0, 4.1, 20, 25, 34, 37, 34], "Si in a cycle": [0, 0.054, 0.74, 1.7, 1.8, 1.8, 1.8], "Co from the precursor alone, with no sink for its carbon": [0, 0, 0.0068, 0.53, 1.5, 2.2, 2.9], "the same if its residues can form solids": [0, 0.0092, 0.42, 1.2, 1.5, 2.2, 2.9], "Co from the precursor alone, if its residues can form solids, and its carbon graphite, with no barrier": [0, 0.0092, 0.41, 1.2, 1.5, 2.2, 2.9], "atoms a nm² in a cycle with longer doses of Co(CO)3(NO)": {"175 °C": {"times as long": [1, 10, 100], "Co": [7.8, 40, 290], "Si": [0.25, 0.25, 0.25]}, "200 °C": {"times as long": [1, 10, 100], "Co": [20, 96, 370], "Si": [0.74, 0.74, 0.74]}, "225 °C": {"times as long": [1, 10, 100], "Co": [28, 90, 380], "Si": [1.3, 1.3, 1.3]}, "250 °C": {"times as long": [1, 10, 100], "Co": [25, 100, 340], "Si": [1.7, 1.7, 1.7]}, "275 °C": {"times as long": [1, 10, 100], "Co": [29, 110, 300], "Si": [1.8, 1.8, 1.8]}}, "C left in broken ligands by its first dose": [0, 0, 0, 0, 0, 0, 0], "at_100_°C_where_the_cycles_give_no_growth": {"left_on_each_nm2": {"Co(CO)(NO)*": 4.1, "Si*": 1.8, "Cl*": 1.6, "SiCl3*": 1.5}}}, "r²SCAN+rVV10": {"outcomes": {"50 °C": "no growth of CoSi, with solid Si3N4 favoured", "75 to 100 °C": "no growth of CoSi, with solid SiO2 favoured", "125 °C": "no growth of CoSi, with solid Si3N4 favoured", "150 to 225 °C": "self-limited growth, off the film's composition, with solid SiO2 favoured", "250 to 575 °C": "unlimited growth, off the film's composition, with solid SiO2 favoured; the precursor by itself deposits more if its residues can form CoN (which is unstable to its elements at 300 °C, and so stands for an impure film)", "600 to 650 °C": "unlimited growth, off the film's composition, with solid SiO2 favoured; the precursor by itself deposits more if its residues can form CoO"}, "°C": [100, 150, 250, 300, 350, 400], "Co in a cycle": [0, 2.5, 4.3, 180], "Si in a cycle": [0, 0.011, 1.5, 1.6, 1.6], "Co from the precursor alone, with no sink for its carbon": [0, 0, 0.02, 0.022, 0.1, 12, 15], "the same if its residues can form solids": [0, 0, 0.49], "Co from the precursor alone, if its residues can form solids, and its carbon graphite, with no barrier": [0, 0, 0.49], "atoms a nm² in a cycle with longer doses of Co(CO)3(NO)": {"225 °C": {"times as long": [1, 10, 100], "Co": [7.6, 37], "Si": [0.51, 0.51, 0.51]}}, "where_the_layer_swings_from_cycle_to_cycle_so_that_the_last_ones'_mean_is_given": "150 °C", "C left in broken ligands by its first dose": [0, 0, 0, 0, 0, 0, 0], "at_125_°C_where_the_cycles_give_no_growth": {"left_on_each_nm2": {"Co(CO)(NO)*": 4.1, "Cl*": 2.9, "SiCl3*": 0.84, "Si*": 0.56}, "most_limiting_step": "Co(CO)(NO)* → Co(NO)* + CO*, in the dose and purge of H2. Its barrier on the bare face is 0.45 eV. Made ten times faster both ways, it raises the growth a few cycles later from 0.00022 to 0.017, the most of 10 tried that pile up no residue."}}, "optB88-vdW": {"outcomes": {"50 to 75 °C": "no growth of CoSi, with solid SiO2 favoured", "100 °C": "no growth of CoSi, with solid Si3N4 favoured", "125 to 175 °C": "self-limited growth, off the film's composition, with solid SiO2 favoured", "200 to 250 °C": "self-limited growth, off the film's composition", "275 to 325 °C": "growth, off the film's composition; the deposit rises steeply with a longer dose of Co(CO)3(NO), to several layers", "350 to 650 °C": "self-limited growth, off the film's composition"}, "°C": [100, 150, 250, 300, 350, 400], "Co in a cycle": [0, 3.3, 18, 11, 16, 25, 29], "Si in a cycle": [0, 0.039, 0.36, 1.4, 1.8, 1.8, 1.8], "Co from the precursor alone, with no sink for its carbon": [0, 0.0059, 0, 0.023, 0.17, 0.32, 0.39], "the same if its residues can form solids": [0, 0.0092, 1.4, 1.1, 0.87, 0.74, 0.66], "Co from the precursor alone, if its residues can form solids, and its carbon graphite, with no barrier": [0, 0.0092, 1.4, 1.1, 0.87, 0.74, 0.66], "atoms a nm² in a cycle with longer doses of Co(CO)3(NO)": {"250 °C": {"times as long": [1, 10, 100], "Co": [11, 34], "Si": [1.4, 1.4, 1.4]}, "275 °C": {"times as long": [1, 10, 100], "Co": [12, 51, 220], "Si": [1.8, 1.8, 1.8]}, "300 °C": {"times as long": [1, 10, 100], "Co": [16, 66], "Si": [1.8, 1.8, 1.8]}, "325 °C": {"times as long": [1, 10, 100], "Co": [20, 70, 160], "Si": [1.8, 1.8, 1.8]}}, "C left in broken ligands by its first dose": [0, 0, 0, 0, 0, 0, 0], "at_100_°C_where_the_cycles_give_no_growth": {"left_on_each_nm2": {"Co(CO)(NO)*": 4.1, "Cl*": 2.1, "SiCl3*": 1.9}}}, "RPBE": {"outcomes": {"50 to 175 °C": "no growth of CoSi, with solid SiO2 favoured", "200 °C": "self-limited growth, off the film's composition, with solid SiO2 favoured", "225 to 600 °C": "self-limited growth, off the film's composition", "625 to 650 °C": "growth, off the film's composition; the deposit rises steeply with a longer dose of Co(CO)3(NO), to several layers"}, "°C": [100, 150, 250, 300, 350, 400], "Co in a cycle": [0.034, 0.045, 1.2, 2.6, 2.1, 2.0, 2.1], "Si in a cycle": [0, 0, 0, 0, 0, 0, 0], "Co from the precursor alone, with no sink for its carbon": [0.032, 0.041, 0.072, 0.13, 0.15, 0.16, 0.18], "the same if its residues can form solids": [0.032, 0.042, 0.087, 0.13, 0.15, 0.16, 0.18], "Co from the precursor alone, if its residues can form solids, and its carbon graphite, with no barrier": [0.032, 0.042, 0.087, 0.13, 0.15, 0.16, 0.18], "atoms a nm² in a cycle with longer doses of Co(CO)3(NO)": {"200 °C": {"times as long": [1, 10, 100], "Co": [1.2, 2.0, 9.3]}, "300 °C": {"times as long": [1, 10, 100], "Co": [2.1, 5.3, 20]}, "325 °C": {"times as long": [1, 10, 100], "Co": [2.0, 5.5, 20]}, "350 °C": {"times as long": [1, 10, 100], "Co": [2.0, 5.8, 22]}, "375 °C": {"times as long": [1, 10, 100], "Co": [2.1, 5.9, 22]}, "400 °C": {"times as long": [1, 10, 100], "Co": [2.1, 6.1, 24]}}, "earlier_cycles_that_did_grow_where_the_last_doesn't,_if_ten_or_more": {"150 °C": 10, "175 °C": 39}, "C left in broken ligands by its first dose": [0, 0, 0, 0, 0, 0, 0], "at_175_°C_where_the_cycles_give_no_growth": {"left_on_each_nm2": {"NO*": 3.9}, "most_limiting_step": "NO* → N* + O*, in the dose and purge of H2. Its barrier on the bare face is 1.24 eV. Made ten times faster both ways, it raises the growth a few cycles later from 0.15 to 0.51, the most of 17 tried that pile up no residue."}}, "rev-vdW-DF2, if every adsorbate crowds every other": {"50 to 100 °C": "no growth of CoSi, with solid SiO2 favoured", "125 °C": "self-limited growth, off the film's composition, with solid SiO2 favoured", "150 °C": "the equations couldn't be integrated", "175 °C": "growth, off the film's composition, with solid SiO2 favoured; the deposit rises steeply with a longer dose of Co(CO)3(NO), to several layers", "200 to 275 °C": "growth, off the film's composition; the deposit rises steeply with a longer dose of Co(CO)3(NO), to several layers", "300 to 600 °C": "unlimited growth, off the film's composition, with solid SiO2 favoured", "625 to 650 °C": "unlimited growth, off the film's composition, with solid SiO2 favoured; the precursor by itself deposits more if its residues can form CoN (which is unstable to its elements at 300 °C, and so stands for an impure film)"}, "rev-vdW-DF2, if a metal atom can join or leave the film with one halogen, as at a kink": {"50 °C": "no growth of CoSi, with solid SiO2 favoured", "75 to 100 °C": "no growth of CoSi, with solid Si3N4 favoured", "125 to 150 °C": "self-limited growth, off the film's composition, with solid SiO2 favoured", "175 °C": "growth, off the film's composition, with solid SiO2 favoured; the deposit rises steeply with a longer dose of Co(CO)3(NO), to several layers", "200 to 275 °C": "growth, off the film's composition; the deposit rises steeply with a longer dose of Co(CO)3(NO), to several layers", "300 to 600 °C": "unlimited growth, off the film's composition, with solid SiO2 favoured", "625 to 650 °C": "unlimited growth, off the film's composition, with solid SiO2 favoured; the precursor by itself deposits more if its residues can form CoN (which is unstable to its elements at 300 °C, and so stands for an impure film)"}}, "one_simulated_cycle": {"about": "Only the largest amounts are given.", "doses": [{"dose": "Co(CO)3(NO)", "gases_given_off_less_taken_up": {"CO(g)": 59, "Co(CO)3(NO)(g)": -20, "NO(g)": 15, "CO2(g)": 0.41}, "left_after_its_purge": {"N*": 4.8, "O*": 4.4, "Cl*": 1.8, "CoCl2*": 1.2, "CO*": 0.84}, "change_in_solids": {"Co(s)": 20}}, {"dose": "SiCl4", "gases_given_off_less_taken_up": {"SiCl4(g)": -0.74, "CO2(g)": 0.15, "CO(g)": 0.0059}, "left_after_its_purge": {"N*": 4.8, "O*": 4.2, "CoCl2*": 3.4, "CO*": 0.69, "Cl*": 0.48}, "change_in_solids": {"Co(s)": -3.6, "Co2Si(s)": 0.74}}, {"dose": "H2", "gases_given_off_less_taken_up": {"H2(g)": -13, "NH3(g)": 4.8, "H2O(g)": 4.2, "HCl(g)": 3.0}, "left_after_its_purge": {"Cl*": 1.8, "CoCl2*": 1.2, "CO*": 0.69}, "change_in_solids": {"Co(s)": 2.1}}]}, "simulated_window_up_to_400_°C": {"rev-vdW-DF2": "none", "r²SCAN+rVV10": "none", "optB88-vdW": "none", "RPBE": "none", "agreement": "No functional has one.", "rev-vdW-DF2, if every adsorbate crowds every other": "none", "rev-vdW-DF2, if a metal atom can join or leave the film with one halogen, as at a kink": "none", "self-limited growth, without the window's other conditions": {"rev-vdW-DF2": "125 to 150 °C", "r²SCAN+rVV10": "150 to 225 °C", "optB88-vdW": "125 to 250 and 350 to 400 °C", "RPBE": "200 to 400 °C"}}}